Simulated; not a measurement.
{"formula": "AuSbTe", "space_group": "C2/c", "property": "Seebeck coefficient against doping and temperature", "of": {"carriers": "holes"}, "method": {"name": "Boltzmann equation at a constant relaxation time, on r²SCAN's bands with spin–orbit coupling and without rVV10", "program": "The DFT code and BoltzTraP2 26.3.1", "known_error": "In our tests on 18 doped crystals with gaps under 1 eV in r²SCAN, it missed 76 measured coefficients by 24 μV/K in the median, and nine in ten by under 100."}, "notes": ["BoltzTraP2 interpolated the bands from 787 k-points that symmetry leaves distinct, and misses further points near the edges by about 15 meV.", "Each mass is that of one parabolic band with as many holes and the same conductivity or Seebeck coefficient. Those are of the holes alone, and count the undoped crystal's own among them.", "The values without an axis are for grains of all orientations side by side. In so low a symmetry the axes are the conductivity's principal ones, which are found anew at each doping and temperature.", "While one sign of carrier conducts, the coefficient depends on how the relaxation time changes with energy, and not on its length. The second set of values has scattering in proportion to the density of states, which in doped crystals missed measurements by more, nearly always falling short, and sometimes had the wrong sign.", "The highest power factor is sought among the dopings of 10¹⁷ to 10²¹ per cm³ that give the coefficient the carriers' own sign, and leave the Fermi level within 0.5 eV of the gap.", "Doping only moves the Fermi level in the static crystal's bands, which is crude at 10²¹ per cm³. Phonon drag and polarons are left out, and whether the crystal can be so doped or so heated isn't calculated.", "The remaining notes are on the crystal's structure and ground state.", "Without spin–orbit coupling, a narrow gap in r²SCAN+rVV10 of a compound of Sb, Te, Hg or Tl can be too wide as well as too narrow."], "caution": "Some of these results are doubtful; see the notes after them.", "values": {"seebeck_coefficient_microvolt_per_K": null}, "structure": {"cell": {"a": 12.053, "b": 4.527, "c": 12.442, "beta": 106}, "sites": [["Au", "8f", 0.1282, 0.2249, 0.1273], ["Sb", "8f", 0.0296, 0.2185, 0.9045], ["Te", "8f", 0.1995, 0.1507, 0.3544]], "relaxed_in": "r²SCAN+rVV10", "starting_structure": "a calculated one from the Open Quantum Materials Database"}, "ground_state": {"method": "r²SCAN+rVV10", "program": "dft", "energy_above_hull_meV_per_atom": 0, "magnetic_order": "none"}, "notes_on_the_results": {"notes": ["The interpolation misses further points near the edges by about 15 meV, which is more than our check allows. So the figures are only a guide, and aren't counted as this crystal's values.", "The undoped crystal's own electrons and holes change the coefficient by 10 μV/K or more up to 10¹⁸ per cm³ at 300 K, up to 10²⁰ at 600 K and up to 10²⁰ at 900 K, and the second set's often at heavier doping and lower temperature too. Those values, of which some even have their sign reversed, hang on the gap, and on giving electrons and holes the same relaxation time. r²SCAN usually makes a gap too narrow. HSE06 gives these bands a gap of 0.40 eV.", "The bands have a gap of 0.22 eV, against a gap of 0.25 eV without spin–orbit coupling.", "Within 0.3 eV of their top, the valence bands have maxima at a point near k = (0.89, 0.25, −0.14) (4 valleys), at a point near k = (0.69, 0.24, −0.39) (4 valleys, 0.02 eV lower), at a point near k = (0.86, 0, −0.61) (2 valleys, 0.02 eV lower), at a point near k = (0, 0.05, 0) (2 valleys, 0.07 eV lower) and further off at other points. Here k is in the reciprocal axes of the conventional cell. Valleys with a barrier of under 15 meV between them count as one.", "The undoped values hang on the gap, and the coefficient above all on the assumption that electrons and holes have the same relaxation time. At 300 K the two sets disagree even in its sign, so the bands alone don't settle it."]}, "run_times": {"this_property": ["r²SCAN single point, 2 runs (12 atoms): 7 s (30 k-points) and 19 s (120 k-points) on 4 vCPUs (AMD EPYC).", "r²SCAN single point with band energies, 4 runs (12 atoms, 96 k-points): from 9 s (bands at 26 k-points) to 20 s (bands at 86 k-points) on 16 vCPUs, summing to 60 s.", "r²SCAN single point with band energies, 2 runs (12 atoms, 96 k-points, bands at 15 k-points): 17 to 22 s each on 4 vCPUs (AMD EPYC).", "r²SCAN+SOC single point with band energies, 7 runs (12 atoms, 80 k-points): from 38 s (bands at 36 k-points) to 87 s (bands at 125 k-points) on 16 vCPUs (AMD EPYC), summing to 8.4 min.", "BoltzTraP2, band interpolation and Boltzmann transport (12 atoms, 11 bands, 787 irreducible k-points): 21 s on 4 vCPUs (AMD EPYC).", "BoltzTraP2, band interpolation and search for valleys (12 atoms, 11 bands, 787 irreducible k-points): 18 s on 4 vCPUs (AMD EPYC).", "Together these used 2.6 vCPU-hours."]}}